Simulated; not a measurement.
{"material": "amorphous As₂₁Te₆₄Se₁₅", "family": "selector and phase-change alloys", "design": {"base": "Te", "second": "Se", "second_percent": 15, "third": "As", "third_percent": 21, "fourth": null, "fourth_percent": 0}, "nominal_atomic_percent": {"As": 21.0, "Se": 15.0, "Te": 64.0}, "method": "One cell of this glass. A learned potential (a NEP) made a melt of about 100 atoms at 1400 K. The DFT code then cooled it on r²SCAN+rVV10's own forces, from 1200 to 300 K at 14 K/ps under 0.3 GPa, at Γ, with large-core PAW datasets, a cutoff of 300 eV, a smearing of 0.15 eV, steps of 10 fs and a loose convergence of the electrons. It then relaxed the atoms and the volume at 0 K, with its usual datasets. One cell's values scatter about the glass's. The load was chosen to bring six trial glasses near their measured densities when a learned potential cooled them. So fast a quench leaves more disorder than a real glass has, and the composition may really crystallise or unmix. The DFT code calculated the cells in r²SCAN+rVV10 at Γ, without spin. A cell counts as relaxed if no force is over 0.15 eV/Å. A learned potential proposes how the ions follow a strain or a field, and directions in which it slides are pinned. That can leave one cell's modulus a fifth too high. The moduli are Voigt's averages, an upper bound. Neighbours are counted within 0.4 Å of the sum of their covalent radii but not across four-membered rings, and their means are over the atoms. The mean bond length averages each kind of bond's median. The formation energy is from the elements' crystals, in the same build and at the same cutoff but on their own k-meshes, with no correction. The electrons' responses are plain r²SCAN's. ε∞ and the Born charges are by perturbation theory, on a shifted 2×2×2 mesh. The spectrum is the DFT code's, of independent electrons on a 2×2×2 mesh, with the empty bands raised by HSE06's shift. Tauc's line is fitted where α is 100,000 to 400,000 per cm. The index is at 1550 nm, from that spectrum alone. The index leaves out the defects' absorption, below the Tauc gap or under 0.25 eV in r²SCAN. From that cut up to the foot of the range of Tauc's fit, or to 0.2 eV above the cut if that is higher, ε₂ is capped by a curve of Tauc's form, (1 − cut/E)², which is scaled to meet the spectrum there, so that ε₂ falls to zero with no step. That shape is a choice. The cut, and the share of ε₂ that the cap keeps, are the whole glass's. A nearly gapless cell's index can be a fifth from the others'. The gap between a cell's HSE06 levels is left out where its gap at Γ in r²SCAN+rVV10 is under 0.25 eV, as such a cell may have a lower state with spin.", "check_against_measurements": "None of these values has been checked against measurements.", "atoms_in_the_cell": {"As": 22, "Se": 15, "Te": 66}, "density_g_per_cm3": 5.221, "youngs_modulus_gpa": null, "mean_coordination": 2.233, "mean_bond_length_angstrom": 2.642, "formation_energy_ev_per_atom": 0.096, "refractive_index": 3.644, "tauc_gap_ev": 0.954, "bulk_modulus_gpa": null, "shear_modulus_gpa": null, "hse06_gap_between_levels_at_gamma_ev": null, "failures": ["It gave no response to a field. Its gap in r²SCAN is under 0.25 eV, at Γ or on a 2×2×2 mesh, which is too narrow for a response to a field."], "structure_relaxed_by_dft": {"cubic_cell_side_angstrom": 15.297, "positions_angstrom": {"As": [[10.164, 15.15, 3.302], [9.796, 3.88, 4.391], [13.427, 4.378, 4.487], [11.577, 7.522, 2.16], [7.208, 7.845, 11.425], [14.248, 2.877, 8.457], [5.744, 1.944, 12.19], [12.921, 12.694, 14.176], [9.43, 8.486, 12.452], [13.59, 0.711, 9.542], [1.694, 13.835, 11.914], [6.228, 13.518, 8.782], [2.722, 14.623, 9.705], [2.417, 15.032, 5.957], [7.29, 1.017, 10.471], [4.378, 8.068, 1.505], [13.674, 8.317, 9.111], [8.147, 1.544, 0.509], [11.179, 9.667, 5.304], [8.628, 1.597, 4.148], [4.262, 8.399, 5.147], [7.493, 10.635, 1.598]], "Se": [[14.226, 11.255, 12.736], [10.716, 11.477, 3.729], [12.475, 4.151, 9.594], [12.111, 3.777, 1.103], [13.268, 11.128, 0.743], [14.655, 4.888, 12.669], [5.982, 9.049, 6.731], [7.641, 6.89, 9.287], [1.082, 6.957, 3.555], [14.941, 1.475, 11.463], [2.852, 11.761, 12.114], [6.608, 13.275, 6.434], [13.151, 2.55, 2.919], [5.725, 0.59, 8.694], [8.834, 4.923, 2.556]], "Te": [[1.783, 12.527, 0.981], [8.484, 10.551, 8.985], [1.456, 5.413, 9.187], [10.792, 6.381, 11.76], [13.434, 1.29, 13.526], [0.759, 8.706, 11.363], [3.451, 1.05, 0.943], [5.977, 4.901, 9.687], [5.005, 2.857, 2.449], [13.475, 5.947, 1.19], [8.74, 2.125, 13.322], [3.809, 11.545, 14.557], [11.233, 5.155, 7.589], [11.034, 13.922, 10.954], [14.872, 12.716, 10.777], [5.968, 7.701, 14.779], [9.188, 13.699, 6.566], [13.085, 2.343, 6.174], [6.652, 14.645, 0.339], [7.812, 14.039, 2.97], [14.933, 6.586, 7.495], [2.054, 11.67, 5.015], [9.189, 8.202, 4.44], [12.181, 11.916, 8.183], [5.321, 1.586, 4.84], [9.843, 12.212, 14.561], [13.119, 8.409, 4.09], [11.082, 7.709, 8.686], [8.895, 14.098, 12.694], [6.368, 10.232, 10.697], [1.326, 3.715, 13.873], [7.929, 8.026, 1.444], [4.229, 5.898, 5.914], [2.22, 9.382, 6.528], [7.697, 4.675, 14.0], [2.21, 8.151, 15.263], [11.189, 1.402, 10.346], [3.634, 7.093, 9.045], [1.729, 5.777, 1.281], [4.924, 10.631, 2.128], [14.214, 10.16, 7.322], [3.022, 2.222, 6.279], [0.708, 14.708, 7.976], [12.941, 12.654, 3.956], [10.213, 5.698, 14.413], [3.407, 4.623, 12.355], [3.771, 12.501, 8.632], [9.064, 1.121, 6.688], [3.428, 8.23, 11.673], [12.61, 13.996, 6.401], [0.776, 4.723, 4.729], [10.557, 0.607, 0.834], [7.61, 10.354, 5.314], [1.065, 1.63, 2.19], [3.722, 2.556, 10.506], [8.32, 3.32, 9.836], [7.385, 10.949, 14.301], [10.496, 10.343, 10.889], [0.615, 14.867, 3.957], [5.027, 14.911, 13.038], [11.336, 9.422, 0.236], [14.604, 14.58, 14.994], [14.709, 7.327, 13.355], [7.959, 4.608, 6.166], [0.8, 10.671, 2.734], [6.484, 5.625, 4.053]]}}, "notes_on_the_results": {"why_null": "Values of hse06_gap_between_levels_at_gamma_ev that aren't known to be sound are left out. Values of youngs_modulus_gpa, bulk_modulus_gpa and shear_modulus_gpa that aren't known to be sound are left out."}, "run_times": ["melt and quench on a learned NEP in LAMMPS, and an anneal on PET-MAD-S 1.6, of which only 4 hot melts are used here, 6 runs (97 to 103 atoms): 651 to 1,236 s each on 4 vCPUs (AMD EPYC, Intel Xeon).", "r²SCAN+rVV10 dynamics in the DFT code, for one of a quench's four stages, 16 runs (97 to 103 atoms): 176 to 287 s each on one H100.", "r²SCAN+rVV10 relaxation, 4 runs (97 to 103 atoms): 123 to 252 s each on 8 vCPUs (AMD EPYC).", "r²SCAN optical spectrum and HSE06 levels in the DFT code, 4 runs (97 to 103 atoms): 189 to 399 s each on 16 vCPUs (AMD EPYC, Intel Xeon).", "r²SCAN+rVV10 elastic constants in the DFT code, with the ions' moves proposed by the learned potential PET-MAD-S 1.6, 4 runs (97 to 103 atoms): 236 to 632 s each on 16 vCPUs (AMD EPYC, Intel Xeon).", "r²SCAN response to a field in the DFT code, 3 runs (97 to 103 atoms): 24 to 35 s each on one H100.", "r²SCAN+rVV10 force constants in the DFT code, along moves proposed by the learned potential PET-MAD-S 1.6, 3 runs (97 to 103 atoms): 147 to 160 s each on 16 vCPUs (AMD EPYC, Intel Xeon)."]}